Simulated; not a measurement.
{"film": "amorphous In–Ga–Zn oxide (In:Ga:Zn = 1:4:1)", "defect": "one F in place of an O", "series": "F atoms in place of O in amorphous In–Ga–Zn oxide (In:Ga:Zn = 1:4:1), from site to site", "method": "Plane-wave PAW DFT in our DFT code, at the one k-point (¼, ¼, ¼) and at the film's own fixed lattice. r²SCAN found the structures, with the middle of a smooth cutoff at 330 eV in the searches and then at 540 eV. HSE06, DD-PBE0 and HISS are single points at those structures, at 510 eV. DD-PBE0 has 1/ε∞ = 0.294 of exact exchange, by the film's calculated ε∞, and HISS is a double range-separated hybrid. An even number of electrons was relaxed without spin, and then tested for a lower magnetic state in r²SCAN, but not in the hybrids. \"HSE06, relaxed\" is no single point, but has each structure converged again in HSE06. At each charge DFT relaxed starting structures about the site. Where a first round of those gave a form of the wanted sort, with an even number of electrons, a learned potential proposed more. The lowest form of that sort was taken, which needn't be the lowest in the cell. Where hops were searched, it then settled, step by step, into any lower minimum that it reaches with its charge kept, either over less than 0.2 eV or, if that minimum is no hop away, by a way no higher than its lowest hop. The film wasn't annealed about it. At +1 it's the ion F⁻ at the chosen O's site, or within 2.5 Å of it. At −1, r²SCAN searched for a form that traps two further electrons on metals, of which one lies within 4.2 Å of that site or of the ion. Where there is none, or the level (+1/−1) lies over the conduction edge, it's a shallow donor as far as this search shows, and any such trap is at most metastable. Its starts had the ion at or beside its site, so that form and level are for an ion that has had no time to diffuse away. Parting into a neutral vacancy and a distant ion is often lower, and is estimated apart, where both were calculated. That adds the vacancy's formation energy to that of the added ion that is its cell's lowest in r²SCAN, with no interaction or barrier. Charge 0 wasn't searched, since all three traps of one electron that we tested gave it to the band in a larger cell. A formation energy has the Fermi level at the same method's conduction edge, counts F from ½F₂ and O from ½O₂ at rest, and has Kumagai and Oba's correction for a charge's images. A level (q/q′) is the Fermi level at which those charges' lowest forms tie. Unless they say otherwise, levels are counted from the same method's conduction edge in the perfect cell, with its atoms at rest, so a positive one is in the band. The valence edge is that cell's highest filled level, and a level under it means that the holes would rather be in the band. Two charges' forms may lie at different places, and what is calculated from both then includes the energy of that move. The edges are from a 2×2×2 mesh through Γ. Electrons that spread over more than a quarter of the atoms are the band's, and give no value. Atoms' charges and spins, lengths and harmonic wavenumbers are r²SCAN's, the last with all but the defect's own atoms held. A free energy adds the ideal gases, those atoms' modes and an O₂'s spin states, less the chosen O's three modes for each O of the film that those atoms include or replace, and no other change in the film's vibrations or edges. To see whether the glass itself had relaxed, each of r²SCAN's forms was undone and relaxed, which can miss a gain. A form one hop away wasn't, and may include one. It's the end of a hop that was recorded, and others may end lower. In, Ga and Zn count as bonded to O, F or N within 2.65, 2.35 and 2.5 Å, and to Cl within 0.35 more. Two anions are bonded within 2.1 Å, or 2.3 with Cl. A metal's count of O leaves out an added O₂. Its bond to O is broken or made if it passes that length by 0.15 Å on both sides. Coordinates are in Å from the middle of the defect's anions, or from the O that has most of a lone hole, as are a form's distances to the chosen site and to other forms. The film's change leaves out any atom that is added or taken out, with its bonds.", "film's_making": "The film is modelled by 8 cubic, periodic and stoichiometric cells of 174 atoms, with no surface and no hydrogen of their own. A learned potential cooled each from a melt, at 10 K/ps from 1,900 to 700 K, at no pressure. r²SCAN relaxed the cells to zero pressure, though a cube keeps a shear stress of about 1 GPa, and aged them: it put a vacancy (neutral, and +2) or a proton at each O, or a hydride beside each metal atom, relaxed, undid that and relaxed again, and kept any form that was over 0.04 eV lower with no O–O or metal–metal bond. A wider search can still find lower ones. A sputtered or ALD film isn't made so, and its structure may differ.", "known_errors": "At 30 sites of ten such defects in three compositions, r²SCAN's search was repeated with up to twice the starts and other random shakes. Of their 55 forms, 51 kept their energy within 0.05 eV. The other four differed by 0.3 to 0.5 eV (20 to 35% of r²SCAN's mean gap), two each way, so a search can miss a lower form. The two that fell were among the five traps beside F or Cl, so the level (+1/−1) may well be too high, there by 0.15 eV. In cells four times as large, relaxed again in r²SCAN at the lower cutoff and with no new search, 55 formation energies moved by 0.13 eV, and 39 levels by 0.12 (root mean squares; both about 9% of that gap). Those of charged added O, of two holes and of two trapped electrons moved by up to 0.5. At the same structures, 16 r²SCAN levels differed in VASP by 0.04 eV, and 47 formation energies by 0.08 (root mean squares; 3 and 6% of that gap). From each method's conduction edge, 27 two-electron levels of added O, and of N, F or Cl in an O's place, lay on average 0.60 eV higher in r²SCAN than in the RPA with G₀W₀'s edge, and 0.42 higher in HSE06 (20 and 14% of G₀W₀'s gap). DD-PBE0's and HISS's differed from the RPA's by 2 and 4% of it (root mean squares).", "lab_check": "No energy or level of this defect in an amorphous film was compared with a measurement, so those and their trends with composition are unchecked. In crystals, the enthalpies of making ZnF₂ and GaF₃ from their metals' oxides and F₂, with O₂ given off, were compared with measured ones, at 298 K and with r²SCAN's harmonic modes. HSE06's were 2.5% off (0.05 eV for each F; a root mean square), within our bar of 0.2 eV, r²SCAN's and DD-PBE0's 3%, and HISS's 6%. In crystalline In₂O₃ and ZnO, r²SCAN's search found no form that traps further electrons. That agrees with measured films of In₂O₃ and (Mg,Zn)O, in which F is a shallow donor, though most of their F gives no carrier. HSE06's gap of amorphous InGaZnO₄ is 21% under measured ones, and DD-PBE0's and HISS's are 8 to 9% over.", "cell": {"atoms": "In12 Ga48 Zn12 O102", "side_Å": 12.95, "film's_density_g/cm³": 5.53}, "site": "cell 3, site 129 (InGa3), an O that was chosen at random, apart from its cell's others", "that_O_in_the_perfect_film": {"its_metals_(and_how_many_O_each_has)": "Ga at 1.82 Å (4 O), Ga at 2.03 Å (6 O), Ga at 2.18 Å (5 O), In at 2.34 Å (6 O)", "Bader_charge_e": -1.32, "electron's_potential_energy_over_the_mean_at_O_eV": -0.21, "atoms_within_3.5_Å_of_it_xyz": "O 0.00 0.00 0.00; Ga 0.95 -0.09 1.55; Ga -1.12 -1.48 -0.82; Ga -1.67 1.39 -0.11; In 1.26 0.21 -1.97; O -2.21 0.12 -1.34; O 1.99 1.77 -0.73; O -1.94 -1.81 0.84; O -0.27 -1.13 -2.56; O -0.67 2.65 -1.04; O -2.05 1.35 1.72; O 2.45 -1.39 -1.05; O 0.15 -3.05 -0.44; O 0.15 -1.15 2.90; O 2.80 0.09 1.50; O 0.91 1.37 2.72; Ga 0.86 3.10 -0.10"}, "cell's_gap_eV": {"r²SCAN": 1.98, "HSE06": 3.14, "DD-PBE0": 4.28, "HISS": 4.07, "HSE06, relaxed": 3.17}, "calculated_static_permittivity_in_the_correction": 11.9, "charges": [{"charge": "+1", "starting_structures": "24", "it_is": "a fluoride ion", "its_anions": [{"atom": "F", "its_metals_(and_how_many_O_each_has)": "Ga at 1.83 Å (3 O), Ga at 2.15 Å (5 O), In at 2.63 Å (5 O)", "Bader_charge_e": -0.79}], "from_the_chosen_site_Å": 0.35, "film's_change": {"furthest_move": "Ga by 0.31 Å"}, "atoms_within_3.5_Å_xyz": "F 0.00 0.00 0.00; Ga 0.90 0.05 1.60; Ga -1.31 -1.36 -1.03; In 1.18 0.36 -2.32; O -2.21 0.35 -1.43; O 1.71 1.84 -0.90; O -2.05 -1.57 0.66; Ga -2.05 1.77 -0.31; O 2.29 -1.19 -1.27; O -0.42 -0.95 -2.70; O -0.03 -2.86 -0.65; O -0.03 -0.92 2.84; O 2.68 0.29 1.34; O 0.77 1.62 2.57; O -2.25 1.58 1.50; O -0.92 2.87 -1.27; Ga 0.65 3.27 -0.36; Ga -1.32 -2.11 2.30", "its_own_atoms'_wavenumbers_cm⁻¹": [489, 277, 172], "formation_energy_eV": {"r²SCAN": -0.38, "HSE06": -0.14, "DD-PBE0": 0.32, "HISS": 0.19, "HSE06, relaxed": -0.11}, "of_which_the_images'_correction_in_r²SCAN_eV": 0.12, "to_add_for_a_free_energy_eV": {"against": "1 bar of F₂ and 0.2 bar of O₂", "100 °C": -0.06}}, {"charge": "−1", "starting_structures": "53, of which 31 shared their charge with a band, or had no bond to hold it", "it_is": "a fluoride ion, with two electrons trapped near it", "its_anions": [{"atom": "F", "its_metals_(and_how_many_O_each_has)": "Ga at 1.95 Å (2 O), Ga at 2.16 Å (5 O), In at 2.37 Å (5 O)", "Bader_charge_e": -0.81}], "trapped_electrons": {"of_the_highest_filled_level": "Ga with 2 O has 19% (and gains 0.76 e), Ga with 3 O has 11% (and gains 0.42 e)", "closest_of_those_metals": "Ga–Ga at 2.45 Å, against 3.21 in the perfect film"}, "from_the_chosen_site_Å": 0.17, "film's_change": {"furthest_move": "O by 1.67 Å", "move_over_0.5_Å": "2 O, 1 In and 1 Ga", "bonds_broken": "2 Ga–O", "bonds_made": "1 In–O and 1 Zn–O"}, "atoms_within_3.5_Å_xyz": "F 0.00 0.00 0.00; Ga 0.96 -0.49 1.63; Ga -1.33 -1.50 -0.81; In 1.15 0.21 -2.06; Ga -2.05 1.58 -0.08; O -2.28 0.19 -1.23; O 1.78 1.75 -0.73; O -0.43 -1.10 -2.48; O -1.99 -1.70 0.93; O 2.27 -1.36 -1.06; O 0.60 1.09 2.65; O -0.90 2.71 -0.98; O -0.04 -3.03 -0.45; O 2.74 0.09 1.49; Ga 0.68 3.09 -0.08; O -2.27 1.42 1.72; Ga -0.75 -2.10 2.32", "its_own_atoms'_wavenumbers_cm⁻¹": [385, 302, 205], "trapped_electrons'_Kohn–Sham_level_from_the_conduction_edge_eV": {"r²SCAN": -1.51, "HSE06": -2.32, "DD-PBE0": -3.37, "HISS": -3.04, "HSE06, relaxed": -2.29}, "formation_energy_eV": {"r²SCAN": 0.44, "HSE06": 0.29, "DD-PBE0": -0.14, "HISS": 0.07, "HSE06, relaxed": 0.28}, "of_which_the_images'_correction_in_r²SCAN_eV": 0.07, "to_add_for_a_free_energy_eV": {"against": "1 bar of F₂ and 0.2 bar of O₂", "100 °C": -0.06}}], "between_the_charges'_forms_in_r²SCAN_Å": {"+1 and −1": 0.3}, "levels_from_the_conduction_edge_eV": {"(+1/−1)": {"r²SCAN": 0.41, "HSE06": 0.22, "DD-PBE0": -0.23, "HISS": -0.06, "HSE06, relaxed": 0.19}}, "stablest_of_these_charges_at_the_conduction_edge,_before_any_hop": {"r²SCAN": "+1", "HSE06": "+1", "DD-PBE0": "−1", "HISS": "−1", "HSE06, relaxed": "+1"}, "those_methods_agree_on_it": false, "formation_energy_of_this_site's_bare_vacancy,_before_any_settling_elsewhere,_by_charge_eV": {"+2": {"r²SCAN": 4.39, "HSE06": 4.58, "DD-PBE0": 5.6, "HISS": 5.69, "HSE06, relaxed": 4.62}, "0": {"r²SCAN": 4.19, "HSE06": 3.96, "DD-PBE0": 4.05, "HISS": 4.37, "HSE06, relaxed": 3.96}}, "energy_of_filling_it_from_½F₂,_with_electrons_at_the_conduction_edge_eV": {"from charge 0 to +1": {"r²SCAN": -4.57, "HSE06": -4.1, "DD-PBE0": -3.73, "HISS": -4.18, "HSE06, relaxed": -4.07}, "from charge +2 to +1": {"r²SCAN": -4.77, "HSE06": -4.72, "DD-PBE0": -5.29, "HISS": -5.51, "HSE06, relaxed": -4.74}}, "if_it_parts_into_that_vacancy_and_a_distant_ion": {"added_ions_compared_in_this_cell": 2, "formation_energy_of_the_lowest_at_−1_eV": {"r²SCAN": -3.85, "HSE06": -3.85, "DD-PBE0": -4.38, "HISS": -4.46, "HSE06, relaxed": -3.86}, "its_sum_with_the_neutral_vacancy's_eV": {"r²SCAN": 0.34, "HSE06": 0.12, "DD-PBE0": -0.33, "HISS": -0.09, "HSE06, relaxed": 0.1}, "that_sum_over_the_searched_form_at_−1_eV": {"r²SCAN": -0.1, "HSE06": -0.18, "DD-PBE0": -0.19, "HISS": -0.16, "HSE06, relaxed": -0.17}, "level_(+1/−1)_with_that_sum,_from_the_conduction_edge_eV": {"r²SCAN": 0.36, "HSE06": 0.13, "DD-PBE0": -0.32, "HISS": -0.14, "HSE06, relaxed": 0.11}}, "repeats": [{"method": "r²SCAN in VASP 6.6.1, with its usual PAW potentials (In_d, Ga_d, Zn, O and F), at 600 eV and at the same k-point and structures. Where a filled level lies within 0.5 eV of the conduction edge, the lower of a singlet and a triplet is taken. A charged cell's PBEsol start warns of BRMIX, as it begins from neutral atoms. The gases, the alignment, the gap and the edge are VASP's own, the last two from a run at Γ alone.", "cell's_gap_eV": 1.95, "formation_energy_by_charge_eV": {"+1": -0.26, "−1": 0.44}, "level_(+1/−1)_from_the_conduction_edge_eV": 0.35}], "notes": ["In r²SCAN, HSE06 and relaxed HSE06 it's a shallow donor here, unless the ion can leave its site behind, and this form at −1 is at most metastable."], "note_on_the_runs": "A run of rough relaxations has up to four, with the time of all and the steps of the longest.", "run_times": ["rough r²SCAN relaxations of a search, in our DFT code, 32 runs (174 atoms): 87 to 3,370 s each on 4 vCPUs (AMD EPYC, Intel Xeon).", "relaxations with a learned potential, and not DFT (174 atoms): 7 s on one shared H100.", "r²SCAN relaxation and single point, in our DFT code, 3 runs (174 atoms): 170 to 247 s each on 8 vCPUs (AMD EPYC, Intel Xeon).", "single points in HSE06, DD-PBE0, HISS, with the search for lower states, in our DFT code, 2 runs (174 atoms): 43 to 58 s each on one H100.", "HSE06 relaxation and single point, in our DFT code, 2 runs (174 atoms): 22 to 46 s each on one H100.", "r²SCAN force constants by finite differences, in our DFT code, 3 runs (174 atoms): 419 to 569 s each on 8 vCPUs (Intel Xeon).", "the molecule F₂ in each method, with its modes, in our DFT code (2 atoms): 341 s on 8 vCPUs (Intel Xeon).", "the molecule O₂ in each method, in our DFT code (2 atoms): 68 s on one H200.", "single points in HSE06, DD-PBE0, HISS, with the search for lower states, in our DFT code (174 atoms): 748 s on 16 vCPUs (AMD EPYC).", "HSE06 relaxation and single point, in our DFT code (174 atoms): 477 s on 16 vCPUs (AMD EPYC).", "single points in r²SCAN, HSE06, DD-PBE0, HISS, with the search for lower states, in our DFT code (174 atoms): 3,505 s on 32 vCPUs (Intel Xeon).", "single points in HSE06, with the search for lower states, in our DFT code (174 atoms): 40 s on one H100."]}